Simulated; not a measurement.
{"formula": "La2Pt4Ge3Si", "space_group": "P-4m2", "property": "plasma frequency and Fermi velocity", "method": {"name": "r²SCAN", "program": "The DFT code and BoltzTraP2 26.3.1", "known_error": "In our tests on 28 metals, its plasma frequencies missed the measured ones by 13% in the median and were mostly too high, most of all in the magnets Fe and FeSn, at 1.7 and 2.6 times the measured."}, "notes": ["BoltzTraP2 interpolated the bands from 660 irreducible k-points. The sums over the Fermi surface are at 300 K, without spin–orbit coupling. The plasma frequency is Drude's, unscreened. All electrons are taken to have one mean free path λ, which isn't calculated. Correlations that make electrons heavier are left out."], "values": {"plasma_frequency_eV": 4.49, "rms_fermi_velocity_1e5_m_per_s": 5.32, "resistivity_times_mean_free_path_1e-16_ohm_m2": 13.9, "lowest_plasma_frequency_eV": 2.52, "highest_plasma_frequency_eV": 5.2, "resistivity_times_mean_free_path_along_best_axis_1e-16_ohm_m2": 10.5, "resistivity_times_mean_free_path_along_worst_axis_1e-16_ohm_m2": 39.9}, "structure": {"cell": {"a": 4.392, "c": 9.944}, "sites": [["La", "2g", 0, 0.5, 0.256], ["Pt", "1a", 0, 0, 0], ["Pt", "1b", 0.5, 0.5, 0], ["Pt", "2g", 0, 0.5, 0.616], ["Ge", "1c", 0.5, 0.5, 0.5], ["Ge", "2g", 0, 0.5, 0.8694], ["Si", "1d", 0, 0, 0.5]], "relaxed_in": "r²SCAN", "starting_structure": "a calculated one from the Alexandria database"}, "ground_state": {"method": "r²SCAN", "program": "dft", "energy_above_hull_meV_per_atom": 15, "magnetic_order": "none"}, "notes_on_the_results": {"notes": ["The plasma frequency is 5.20 eV in the ab plane and 2.52 along c, with a root mean square of 4.49. On their own k-mesh, these sums have 0.52 states per eV and atom at the Fermi level.", "The resistivity times λ is 10.5 × 10⁻¹⁶ Ω m² in the ab plane and 39.9 along c, with a harmonic mean of 13.9."]}, "run_times": {"this_property": ["r²SCAN single point with band energies (10 atoms, 256 k-points, bands at 50 k-points): 33 s on 4 vCPUs (AMD EPYC).", "r²SCAN single point with band energies, 6 runs (10 atoms, 256 k-points): from 13 s (bands at 126 k-points) to 40 s (bands at 320 k-points) on 16 vCPUs, summing to 2.9 min.", "BoltzTraP2, band interpolation and Boltzmann transport, 4 runs (10 atoms): from 3 s (6 bands, 50 irreducible k-points) to 8 s (7 bands, 660 irreducible k-points) on 4 vCPUs (Intel Xeon), summing to 19 s.", "Together these used 49 vCPU-minutes."]}}